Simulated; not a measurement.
{"subject": "rutile GeO₂ with Ta on 6.25% of the Ge sites (2.2×10²¹ cm⁻³)", "series": ["Dopants on 6.25% of the Ge sites of rutile GeO₂ (2.2×10²¹ cm⁻³)", "Ta on Ge in rutile GeO₂"], "host": {"name": "rutile GeO₂", "space_group": "P4_2/mnm", "conventional_vectors_ang": {"a": [4.412, 0.0, 0.0], "b": [0.0, 4.412, 0.0], "c": [0.0, 0.0, 2.87]}, "about": "Its lattice was relaxed beforehand in our DFT code, with r²SCAN.", "conduction_edge_at": "Γ", "valence_edge_at": "Γ"}, "cell": {"about": "One neutral dopant in a periodic cell with the undoped lattice, so the dopants form an ordered array, all of them substitutional, with no pairs, clusters or compensating defects. It doesn't show whether so much can be dissolved, or how much of it would be active in a real sample. In particular, one neutral dopant can't form a negative DX centre by taking another's electron.", "formula": "Ge15O32Ta", "nearest_dopants_apart_ang": 8.5, "vectors_ang": [[4.412, 4.412, 5.74], [-4.412, 4.412, -5.74], [-4.412, 4.412, 5.74]]}, "structure": {"method": "r²SCAN in VASP 6.6.1 (our patched build), on a k-mesh of 3×3×3, through Γ, with our own optimiser. PBEsol first relaxed 6 starts with no symmetry in a cell of 72 atoms: the dopant on its site, with its neighbours moved out or in, with a bond broken in either of two ways, and shaken. r²SCAN then relaxed the lowest few there, each with the symmetry that it nearly had, and the best once more with no symmetry and a bond stretched. The lowest, and up to three others that might be lower at this concentration, were then relaxed in this cell. A form with less symmetry is taken only if it's lower by about 0.03 eV. In r²SCAN, a dopant whose valence differs from the replaced atom's began with a moment, and unless one is given lost it, or was lower without it. A hybrid's own relaxation, which wasn't run, might trap a carrier that this leaves free.", "site": "Ge site, beside 6 O", "point_group": "mmm", "keeps_the_site's_symmetry": true, "dopant's_move_ang": 0.0, "bonds_ang": ["O 1.985", "O 1.985", "O 1.992", "O 1.992", "O 1.992", "O 1.992"], "moment_bohr_magnetons": 0.93, "the_replaced_atom's_bonds_ang": ["O 1.878", "O 1.878", "O 1.878", "O 1.878", "O 1.908", "O 1.908"], "atoms_near_the_dopant_ang": ["Ta 0.000 0.000 0.000", "O 1.404 1.404 0.000", "O -1.404 -1.404 0.000", "O -0.882 0.882 1.553", "O -0.882 0.882 -1.553", "O 0.882 -0.882 1.553", "O 0.882 -0.882 -1.553", "Ge 0.000 0.000 -2.927", "Ge 0.000 0.000 2.927", "O -3.035 1.327 0.000", "O -1.327 3.035 0.000", "O 1.327 -3.035 0.000", "O 3.035 -1.327 0.000", "O 1.351 1.351 -2.862", "O -1.351 -1.351 2.862", "O 1.351 1.351 2.862", "O -1.351 -1.351 -2.862", "Ge -2.209 2.209 1.447", "Ge -2.209 2.209 -1.447", "Ge 2.209 -2.209 1.447", "Ge 2.209 -2.209 -1.447", "Ge 2.240 2.240 1.444", "Ge 2.240 2.240 -1.445", "Ge -2.240 -2.240 1.444", "Ge -2.240 -2.240 -1.444", "O 0.869 3.562 1.432", "O 3.562 0.869 1.432", "O 0.869 3.562 -1.432", "O 3.562 0.869 -1.432", "O -3.562 -0.869 1.432", "O -0.869 -3.562 1.432", "O -3.562 -0.869 -1.432", "O -0.869 -3.562 -1.432"]}, "lattice_strain": {"method": "r²SCAN in VASP 6.6.1 (our patched build): the doped cell's stress, less the undoped cell's and corrected for the plane waves' cutoff and the forces left on its atoms, over the host's stiffness. This is the strain that would free the cell, to first order, averaged over the dopant's orientations. It includes the free carriers' own effect. The bands below are at the undoped lattice, and the gap's further change is the undoped host's under this strain, in r²SCAN.", "known_error": "Against measured lattices, for 17 dopants in Si, Ge, diamond, GaAs, GaSb and two oxides, the median error in the strain over the dopants' density was 0.25 Å³, or 9%, with every sign right, which passed our check. In those oxides, Nb's in SrTiO₃ was 1% too large, and Sn's in In₂O₃ 37% too small. It has no layered host. ", "mean_linear_strain_percent": 0.673, "by_axis_percent": {"across c": 0.438, "along c": 1.145}, "linear_strain_over_the_dopants'_density_ang3": 3.01, "gap's_further_change_eV": -0.312}, "bands": {"method": "Each method is a self-consistent run in VASP 6.6.1 (our patched build) on the structure above, with a Gaussian smearing of 0.08 eV and no spin–orbit coupling. Our own script unfolds its orbitals by projecting them on the host's Bloch states. A doped cell's band edge is where most of the weight of the host's edge state has gone, so the dopant's own states may lie in the gap beyond it. Where the dopant splits degenerate states, an edge or valley is the mean of those that fold onto one k-point of the cell. Changes are from the same cell with no dopant, and an edge's own shift is against the mean potential at the cores of the host's atoms beyond the dopant's neighbours. A share on an atom is that of the weight within all the atoms' spheres. Carriers count as free where over half of their orbital (or 35%, if that gives a whole number of them) lies on the host's few states nearest the edge, or nearly all on its nearest dozen, and the edge itself holds some. Two filled orbitals that share one such state evenly count as one. The plane waves reach 430 eV, with the PAW files Ge_d_GW, O_GW and Ta_pv. The undoped host's Fermi surface for that many carriers comes from fine k-meshes of its primitive cell, in the same method, at 0 K, and gives the rigid bands' values. The unfolded band's shift and slope at one pair of k-points then give the values with the dopant, and those with the same carriers in a uniform background in its place. Those points lie away from the array's Bragg planes, on HSE06's surface for the nearest of 0.5, 1, 2 or 3 carriers in the cell. An ordered array also slows an orbital just by mixing in the host's states that it folds nearby, as a random alloy wouldn't. So the slope is divided by that which the same mixture of up to 14 of the nearest would have in the rigid bands. The Fermi level and the edges keep the array's repulsion between those states, except among nearly level ones, whose mean is taken. The optical mass is ne²/ε₀ωp², with ωp unscreened, so a measured plasma edge lies lower by about √ε∞. It has no enhancement by phonons. None of these functionals has the carriers' dynamical screening, which narrows a real doped crystal's gap, and only the hybrid has part of their exchange. The absorption edge is the lowest vertical transition that the carriers don't block, whether or not it's allowed, with no excitons or band tails. The band that holds no carriers is taken to shift as its edge does. Levels are from the doped cell's valence edge, and their ranges are over the k-points that were run. The dopant's own are the states with over a quarter of their weight on it, within the energies that were looked at. For these levels, an edge that isn't well defined is taken as the undoped cell's, aligned by the potential at the cores, or, in a cell with no free carriers or partly filled band, as its lowest empty level, if that is higher.", "known_error": "The masses missed our check against measured plasma energies: for 10 pairs of host and dopant, HSE06's median error was 32%, and the meta-GGAs' 19 to 34%. In HSE06, Mo in In₂O₃ got no mass, and counts as a miss. P in Ge was within 1%, Sn in In₂O₃ about 10% too light, C in GaAs 45% too heavy, and Nb in SrTiO₃ 65% too light. Two labs' masses for Al in ZnO themselves differ by a factor of 1.8. The rise of the absorption edge, or of the Fermi level over the valence edge, missed our check: for 10 donors in oxides and GaN, HSE06's was always above the measured one, by a median of 0.24 eV, or 82%, and the meta-GGAs' by 0.23 to 0.29 eV. It had the right order in 39 of the 41 pairs of one lab's samples that differ by over 0.05 eV. The gap's narrowing by carriers missed our check: for Si in β-Ga₂O₃ and Zn in GaAs, HSE06 gave only about 12% of that inferred from measurements, and the meta-GGAs about 5%. Which of a dopant's carriers are bound, and its own levels, weren't checked against measurements, and one dopant in a cell can't be a mixture of charge states. Mo on 6.25% of In₂O₃'s In sites has no free electrons here in HSE06, though measured Mo-doped films have 2 to 5×10²⁰ cm⁻³. In our tests on F in ZnO and Al in Si, a cutoff of 620 eV with finer grids moved the meta-GGAs' change of gap, Fermi level and mass by at most 1%. For Al in 54 atoms of Si, a finer k-mesh moved HSE06's by 3%, 1% and under 1%. The array's shape matters. For 147 dopants in two shapes of cell, scaled to one concentration, r²SCAN's change of gap differed by a median of 0.012 eV (28% of it), and for one in ten by over 0.04 eV, or more than its own size. Between two shapes of cell, for 120 donors and acceptors in r²SCAN, the dopant's effect on the Fermi level differed by a median of 0.006 eV (2% of its depth), and for one in ten by over 0.04 eV (9%). Its effect on the mass differed by under 4% of the mass for nine in ten. ", "HSE06, a screened hybrid": {"k_mesh": "2×2×2, shifted off Γ", "spin": "It was started with a moment, and the array's moments are all parallel. An edge's level is the two spins' mean.", "outcome": "It gives no free carriers.", "moment_bohr_magnetons": {"cell": 1.0, "in_the_dopant's_sphere": 0.72, "in_its_neighbours'": -0.06}, "undoped_gap_eV": 3.719, "gap_change_eV": 0.305, "conduction_edge": {"shift_eV": 0.281, "weight_kept_percent": 91, "on_the_dopant_percent": 0.9, "minority_spin_over_majority_eV": 0.014}, "valence_edge": {"shift_eV": -0.024, "weight_kept_percent": 99, "on_the_dopant_percent": 0.1, "minority_spin_over_majority_eV": -0.004}, "gap_between_the_cell's_filled_and_empty_bands_at_the_k_points_run_eV": 0.466, "conduction_band_at_the_level_that_one_electron_for_each_dopant_would_reach": {"slope_over_the_undoped_band's": 0.98, "with_only_the_seven_nearest_put_down_to_the_array": 0.95, "with_the_array's_own_slowing": 0.92, "weight_kept_percent": 91, "on_the_dopant_percent": 1.2, "mostly_in_its_shell": "d", "on_the_replaced_atom_when_undoped_percent": 3.4}, "impurity_bands_in_the_gap": [{"spin": "majority", "mean_eV": 3.48, "range_eV": [3.34, 3.55], "filled_percent": 100, "on_the_dopant_percent": 77, "on_its_neighbours_percent": 4, "can_hold_electrons": 1}], "dopant's_own_levels": [{"shell": "d", "lies": "in the gap", "spin": "majority", "mean_eV": 3.48, "range_eV": [3.46, 3.5], "filled_percent": 100, "on_the_dopant_percent": 77}, {"shell": "d", "lies": "in the conduction band", "spin": "majority", "mean_eV": 5.93, "range_eV": [5.78, 6.06], "filled_percent": 0, "on_the_dopant_percent": 61}, {"shell": "d", "lies": "in the conduction band", "spin": "minority", "mean_eV": 6.15, "range_eV": [5.96, 6.36], "filled_percent": 0, "on_the_dopant_percent": 55}, {"shell": "d", "lies": "in the conduction band", "spin": "majority", "mean_eV": 6.47, "range_eV": [6.42, 6.5], "filled_percent": 0, "on_the_dopant_percent": 79}, {"shell": "d", "lies": "in the conduction band", "spin": "minority", "mean_eV": 6.9, "range_eV": [6.84, 6.96], "filled_percent": 0, "on_the_dopant_percent": 70}], "energies_looked_at_eV": [-1.2, 7.5], "notes": ["The cell's own gap is narrower than that between these edges, since other states lie between them."]}, "r²SCAN, a meta-GGA": {"k_mesh": "6×6×6, shifted off Γ", "spin": "It was started with a moment, and the array's moments are all parallel. An edge's level is the two spins' mean.", "outcome": "States that aren't host-like lie at the Fermi level and pin it, so each dopant gives about 0.08 free electrons to the host's conduction band, or 1.8×10²⁰ cm⁻³. That is our estimate of what the band holds once it has one Fermi level with those states, whose own levels are held fixed. The run's coarse k-mesh counts 0.08. It's more sensitive still to the dopant's bonds, which are r²SCAN's in every method. ", "moment_bohr_magnetons": {"cell": 0.92, "in_the_dopant's_sphere": 0.64, "in_its_neighbours'": -0.05}, "undoped_gap_eV": 2.453, "gap_change_eV": 0.307, "conduction_edge": {"shift_eV": 0.258, "weight_kept_percent": 87, "on_the_dopant_percent": 3.4, "minority_spin_over_majority_eV": 0.034}, "valence_edge": {"shift_eV": -0.049, "weight_kept_percent": 99, "on_the_dopant_percent": 0.1, "minority_spin_over_majority_eV": 0.0}, "free_electrons": {"with_the_dopant": {"fermi_level_above_the_conduction_edge_eV": 0.368, "fermi_level_above_the_valence_edge_eV": 3.129, "absorption_edge's_rise_eV": 0.73}, "undoped_with_rigid_bands": {"fermi_level_above_the_conduction_edge_eV": 0.397, "absorption_edge's_rise_eV": 0.454, "optical_mass_in_electron_masses": 0.322, "optical_mass_by_axis": {"across c": 0.351, "along c": 0.277}, "unscreened_plasma_energy_eV": 0.876, "states_at_the_fermi_level_per_eV_cm3": 7.5e+20}, "rigid_bands'_change_with_spin_orbit_coupling": {"fermi_level's_depth_eV": 0.0, "optical_mass_percent": 0}}, "conduction_band_at_the_level_that_one_electron_for_each_dopant_would_reach": {"slope_over_the_undoped_band's": 0.98, "with_only_the_seven_nearest_put_down_to_the_array": 0.95, "with_the_array's_own_slowing": 0.91, "weight_kept_percent": 90, "on_the_dopant_percent": 2.0, "mostly_in_its_shell": "d", "on_the_replaced_atom_when_undoped_percent": 3.3}, "dopant's_own_levels": [{"shell": "d", "lies": "in the conduction band", "spin": "majority", "mean_eV": 3.08, "range_eV": [2.89, 3.16], "filled_percent": 92, "on_the_dopant_percent": 75}, {"shell": "d", "lies": "in the conduction band", "spin": "majority", "mean_eV": 4.8, "range_eV": [4.35, 5.15], "filled_percent": 0, "on_the_dopant_percent": 64}, {"shell": "d", "lies": "in the conduction band", "spin": "minority", "mean_eV": 5.0, "range_eV": [4.47, 5.53], "filled_percent": 0, "on_the_dopant_percent": 60}], "energies_looked_at_eV": [-1.2, 6.3], "notes": ["The sampled k-points lie too far beyond this Fermi surface to give a mass with the dopant."]}, "TASK, a meta-GGA made for band gaps": {"k_mesh": "6×6×6, shifted off Γ", "spin": "It was started with a moment, and the array's moments are all parallel. An edge's level is the two spins' mean.", "outcome": "It gives no free carriers.", "moment_bohr_magnetons": {"cell": 1.0, "in_the_dopant's_sphere": 0.76, "in_its_neighbours'": -0.12}, "undoped_gap_eV": 3.378, "gap_change_eV": 0.315, "conduction_edge": {"shift_eV": 0.272, "weight_kept_percent": 90, "on_the_dopant_percent": 1.3, "minority_spin_over_majority_eV": 0.027}, "valence_edge": {"shift_eV": -0.043, "weight_kept_percent": 99, "on_the_dopant_percent": 0.1, "minority_spin_over_majority_eV": -0.007}, "gap_between_the_cell's_filled_and_empty_bands_at_the_k_points_run_eV": 0.167, "conduction_band_at_the_level_that_one_electron_for_each_dopant_would_reach": {"slope_over_the_undoped_band's": 0.98, "with_only_the_seven_nearest_put_down_to_the_array": 0.95, "with_the_array's_own_slowing": 0.91, "weight_kept_percent": 90, "on_the_dopant_percent": 1.8, "mostly_in_its_shell": "d", "on_the_replaced_atom_when_undoped_percent": 3.5}, "impurity_bands_in_the_gap": [{"spin": "majority", "mean_eV": 3.43, "range_eV": [3.3, 3.51], "filled_percent": 100, "on_the_dopant_percent": 77, "on_its_neighbours_percent": 4, "can_hold_electrons": 1}], "dopant's_own_levels": [{"shell": "d", "lies": "in the gap", "spin": "majority", "mean_eV": 3.43, "range_eV": [3.32, 3.51], "filled_percent": 100, "on_the_dopant_percent": 77}, {"shell": "d", "lies": "in the conduction band", "spin": "majority", "mean_eV": 5.41, "range_eV": [5.02, 5.69], "filled_percent": 0, "on_the_dopant_percent": 69}, {"shell": "d", "lies": "in the conduction band", "spin": "minority", "mean_eV": 6.06, "range_eV": [5.5, 6.8], "filled_percent": 0, "on_the_dopant_percent": 60}], "energies_looked_at_eV": [-1.2, 7.2], "notes": ["The cell's own gap is narrower than that between these edges, since other states lie between them."]}, "LAK, a meta-GGA made for gaps and bonding": {"k_mesh": "6×6×6, shifted off Γ", "spin": "It was started with a moment, and the array's moments are all parallel. An edge's level is the two spins' mean.", "outcome": "It gives no free carriers.", "moment_bohr_magnetons": {"cell": 0.99, "in_the_dopant's_sphere": 0.7, "in_its_neighbours'": -0.05}, "undoped_gap_eV": 2.866, "conduction_edge": {"note": "It isn't well defined, since the dopant spreads its weight over levels that lie well apart.", "split_in_the_majority_spin_between": [{"shift_eV": 0.085, "weight_percent": 11}, {"shift_eV": 0.289, "weight_percent": 81}]}, "valence_edge": {"shift_eV": -0.037, "weight_kept_percent": 99, "on_the_dopant_percent": 0.1, "minority_spin_over_majority_eV": 0.0}, "gap_between_the_cell's_filled_and_empty_bands_at_the_k_points_run_eV": -0.023, "conduction_band_at_the_level_that_one_electron_for_each_dopant_would_reach": {"slope_over_the_undoped_band's": 0.99, "with_only_the_seven_nearest_put_down_to_the_array": 0.96, "with_the_array's_own_slowing": 0.92, "weight_kept_percent": 91, "on_the_dopant_percent": 1.3, "mostly_in_its_shell": "d", "on_the_replaced_atom_when_undoped_percent": 3.4}, "impurity_bands_in_the_gap": [{"spin": "majority", "mean_eV": 3.13, "range_eV": [2.99, 3.21], "filled_percent": 99, "on_the_dopant_percent": 77, "on_its_neighbours_percent": 4, "can_hold_electrons": 1}], "dopant's_own_levels": [{"shell": "d", "lies": "in the gap", "spin": "majority", "mean_eV": 3.13, "range_eV": [3.01, 3.21], "filled_percent": 99, "on_the_dopant_percent": 77}, {"shell": "d", "lies": "in the conduction band", "spin": "majority", "mean_eV": 5.18, "range_eV": [4.76, 5.45], "filled_percent": 0, "on_the_dopant_percent": 66}, {"shell": "d", "lies": "in the conduction band", "spin": "minority", "mean_eV": 5.5, "range_eV": [5.01, 5.96], "filled_percent": 0, "on_the_dopant_percent": 61}], "energies_looked_at_eV": [-1.2, 6.7], "notes": ["The cell's own gap is negative, as its filled and empty bands overlap."]}, "agreement": "The methods disagree on the number of free carriers. At the undoped lattice the gap widens in HSE06, r²SCAN and TASK."}, "run_times": ["PBEsol relaxation of a doped cell in VASP, 6 runs (72 atoms): 505 to 1,174 s each on 8 vCPUs (AMD EPYC).", "r²SCAN relaxation of a doped cell in VASP, 5 runs (48 to 72 atoms): 1,528 to 5,699 s each on 32 vCPUs (AMD EPYC).", "r²SCAN stress of the doped cell in VASP (48 atoms): 2,408 s on 32 vCPUs (Intel Xeon).", "r²SCAN stress of the undoped cell in VASP (48 atoms): 935 s on 32 vCPUs (AMD EPYC).", "r²SCAN bands of the doped cell in VASP (48 atoms): 1,969 s on 32 vCPUs (AMD EPYC).", "r²SCAN bands of the undoped cell in VASP (48 atoms): 653 s on 32 vCPUs (AMD EPYC).", "TASK bands of the doped cell in VASP (48 atoms): 1,906 s on 32 vCPUs (AMD EPYC).", "TASK bands of the undoped cell in VASP (48 atoms): 643 s on 32 vCPUs (AMD EPYC).", "LAK bands of the doped cell in VASP (48 atoms): 1,627 s on 32 vCPUs (Intel Xeon).", "LAK bands of the undoped cell in VASP (48 atoms): 522 s on 32 vCPUs (AMD EPYC).", "HSE06 bands of the doped cell in VASP (48 atoms): 3,846 s on 32 vCPUs (AMD EPYC).", "HSE06 bands of the undoped cell in VASP (48 atoms): 1,216 s on 32 vCPUs (AMD EPYC)."]}